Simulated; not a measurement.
{"formula": "Zn2GeO4", "space_group": "Fd-3m", "property": "lattice thermal conductivity", "of": {"temperature_K": 600}, "method": {"name": "the phonons' Boltzmann equation with three-phonon, four-phonon and isotope scattering, and wave-like tunnelling between branches, on forces from r²SCAN", "program": "The DFT code, phono3py 4.13 and FourPhonon 1.3, with our own scripts for the force constants", "known_error": "In our test of r²SCAN near 300 K on 7 crystals with such strongly damped phonons, it was typically a factor of 1.4 from the measured value, and mostly too low."}, "notes": ["The crystal is taken as perfectly ordered, and any mixing of its elements on one kind of site, as in a solid solution, would usually lower the conductivity, and greatly if their masses differ widely.", "The conductivity is a mean over directions, for the perfect lattice as it is at 0 K, whether or not that survives to this temperature.", "The force constants were fitted to the forces in 44 randomly displaced supercells, with Born charges found by perturbation theory with r²SCAN.", "The strongest bonds set the cubic forces' share, which says little of a loosely held atom.", "The carriers' medians are weighted by the heat that each mode carries, and that of the free path needn't be the product of the other two. These medians follow whichever modes still carry the heat, so more scattering can raise them.", "Branches are counted from the lowest at each wavevector.", "The phonons' mesh has 729 wavevectors, and a listed mode's share of the heat is that of all its equivalent wavevectors together. The modes nearest Γ also stand for the longer waves that the mesh misses, so their shares, and those of the lowest frequencies, depend on the mesh.", "Tunnelling between branches is in the conductivity, and is left out of the shares of the heat and of the medians.", "Wavevectors q are in the reciprocal axes of the conventional cell.", "The remaining notes are on the crystal's structure and ground state.", "The gap of an oxide of Zn, Cd, In or tetravalent Sn in r²SCAN is often half the real one."], "caution": "Some of these results are doubtful; see the notes after them.", "values": {"conductivity_W_per_m_K": 5.1, "isotopically_pure_conductivity_W_per_m_K": 5.2, "conductivity_in_100_nm_grains_W_per_m_K": 3.8, "frequency_below_which_heat_is_carried_in_100_nm_grains_cm-1": {"50%": 91, "90%": 216}, "percent_of_heat_by_the_lowest_three_branches_in_100_nm_grains": 66, "lattice_thermal_diffusivity_mm2_per_s": 1.4, "isochoric_heat_capacity_MJ_per_m3_K": 3.73, "heat_carriers": {"median_free_path_nm": 25, "median_speed_km_per_s": 3.5, "median_lifetime_ps": 5.8, "percent_of_heat_capacity_that_carries_half_the_heat": 0.55}, "frequency_below_which_heat_is_carried_cm-1": {"50%": 72, "90%": 172}, "percent_of_heat_by_frequency_cm-1": {"0 to 50": 23, "50 to 100": 49, "100 to 150": 14, "150 to 200": 7, "200 to 250": 2, "250 to 300": 2, "over 300": 4}, "percent_of_heat_by_branch": {"1": 21, "2": 30, "3": 25, "4": 2, "5": 1, "6": 4, "7 to 42": 17}, "modes_that_carry_the_most_heat": [{"branch": 3, "at": "q = (1/9, 1/9, 1/9)", "equivalent_wavevectors": 8, "frequency_cm-1": 55, "speed_km_per_s": 7.0, "lifetime_ps": 21, "percent_of_heat": 13.3}, {"branch": 2, "at": "q = (2/9, 0, 0)", "equivalent_wavevectors": 6, "frequency_cm-1": 34, "speed_km_per_s": 3.7, "lifetime_ps": 40, "percent_of_heat": 4.9}, {"branch": 1, "at": "q = (2/9, 0, 0)", "equivalent_wavevectors": 6, "frequency_cm-1": 34, "speed_km_per_s": 3.7, "lifetime_ps": 40, "percent_of_heat": 4.9}, {"branch": 2, "at": "q = (2/9, 2/9, 0)", "equivalent_wavevectors": 12, "frequency_cm-1": 48, "speed_km_per_s": 3.7, "lifetime_ps": 19, "percent_of_heat": 3.9}, {"branch": 3, "at": "q = (1/3, 1/9, 1/9)", "equivalent_wavevectors": 24, "frequency_cm-1": 99, "speed_km_per_s": 6.4, "lifetime_ps": 3.4, "percent_of_heat": 3.7}, {"branch": 3, "at": "q = (2/9, 2/9, 0)", "equivalent_wavevectors": 12, "frequency_cm-1": 87, "speed_km_per_s": 6.5, "lifetime_ps": 5.7, "percent_of_heat": 3.6}, {"branch": 2, "at": "q = (1/9, 1/9, 1/9)", "equivalent_wavevectors": 8, "frequency_cm-1": 25, "speed_km_per_s": 3.2, "lifetime_ps": 26, "percent_of_heat": 3.5}, {"branch": 1, "at": "q = (1/9, 1/9, 1/9)", "equivalent_wavevectors": 8, "frequency_cm-1": 25, "speed_km_per_s": 3.2, "lifetime_ps": 26, "percent_of_heat": 3.5}], "heat_capacity_weighted_anharmonic_linewidth_percent_of_frequency": 5.6, "cubic_forces_at_classical_thermal_displacements_percent_of_harmonic": 23, "four_phonon_percent_of_heat_carrying_phonons_scattering": 15, "tunnelling_percent_of_conductivity": 13}, "structure": {"origin_choice": 2, "cell": {"a": 8.329}, "sites": [["Zn", "16c", 0, 0, 0], ["Ge", "8b", 0.375, 0.375, 0.375], ["O", "32e", 0.2514, 0.2514, 0.2514]], "relaxed_in": "r²SCAN", "starting_structure": "a calculated one from the Open Quantum Materials Database"}, "ground_state": {"method": "r²SCAN", "program": "dft", "energy_above_hull_meV_per_atom": 44, "magnetic_order": "none"}, "notes_on_the_results": {"notes": ["The conductivity would be 16% higher without four-phonon scattering, and unchanged in the relaxation-time approximation.", "Our own correction for the longest sound waves, which phono3py's mesh samples poorly, gives 14% of the conductivity.", "The grains' walls are taken to scatter every phonon. The conductivity in grains includes 0.67 W/(m K) of tunnelling, which was calculated again with the walls' scattering added to the modes' widths.", "Tunnelling isn't calculated again for the mean values without four-phonon scattering and with one isotope of each element, but is held at 0.68 W/(m K).", "By the fitted force constants, the lowest optical mode at Γ is 105 cm⁻¹, with 96% of its kinetic energy on Zn; and the lowest mode of the waves that double the cell, at L, is 100 cm⁻¹, moving the atoms mostly across the wavevector, with 49% of its kinetic energy on Zn, 34% on Ge and 17% on O. A mode can be low because its atoms are heavy, so these shares needn't show which atom is held most loosely.", "At 600 K its phonons are strongly damped. Heat then also shifts their frequencies, which is left out, and can change the value by a third or more.", "A separate calculation of its harmonic spectrum, by frozen waves, found no imaginary mode at its own wavevectors.", "The remaining notes are on the crystal's structure and ground state.", "The crystal lies 44 meV per atom above another structure of this formula, one from Alexandria in space group P4_122.", "Another structure of this formula, a measured one (COD 9014631) in space group R-3, lies 36 meV per atom below the crystal."]}, "run_times": {"this_property": ["Drawing of randomly displaced supercells: 1 s on 4 vCPUs (AMD EPYC).", "r²SCAN single point, 38 runs: from 7 s to 15 s (both of those: 70 atoms, 9 k-points) on 16 vCPUs (AMD EPYC), summing to 6.9 min.", "r²SCAN single point, 10 runs (42 atoms): from 15 s (9 k-points) to 20 s (12 k-points) on 4 vCPUs (AMD EPYC), summing to 2.8 min.", "r²SCAN DFPT permittivity and Born charges with their ground state (14 atoms, 5×5×5 k-mesh, further k-points of its own for the field's response): 19 s on 16 vCPUs (AMD EPYC).", "phono3py and FourPhonon, phonon Boltzmann transport with three-phonon scattering and randomly sampled four-phonon processes, after a fit of force constants to given forces (14 atoms, 729 three-phonon q-points): 86 s on 16 vCPUs (AMD EPYC).", "Together these used 2.5 vCPU-hours."]}}